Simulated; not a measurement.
{"formula": "Ti6IrSn", "space_group": "Amm2", "property": "Mössbauer parameters", "of": {"nucleus": "193Ir"}, "method": {"name": "r²SCAN", "program": "dft", "known_error": "These runs use the DFT code's usual PAW data, as the ground state did."}, "notes": ["The hyperfine field rests on the calculated magnetic order, leaves out its orbital and dipolar parts, which can be as large, and isn't given as a value. It has hardly been tested at this nucleus, and may be several times off.", "Spin–orbit coupling is left out, which can move the gradients at and beside Ir and Sn. In our tests it moved some heavy elements' by next to nothing, and Bi's in Bi₂Se₃ by over half.", "The gradients are those of the magnetic state, whose order, uneven filling of the orbitals or slight distortion can give a site a gradient or an asymmetry that the structure's symmetry forbids.", "Where the asymmetry is near 1, the signs and Vzz's axis say little.", "The remaining notes are on the crystal's structure and ground state.", "r²SCAN can give a metal moments that are too large, or that the real one lacks, and can choose the wrong order."], "caution": "The crystal's structure or ground state is in some doubt; see the notes after the results.", "structure": {"cell": {"a": 4.621, "b": 6.278, "c": 9.416}, "sites": [["Ti", "2a", 0, 0, 0], ["Ti", "2b", 0.5, 0, 0.2357], ["Ti", "4d", 0, 0.2482, 0.2361], ["Ti", "4e", 0.5, 0.2172, 0.5127], ["Ir", "2a", 0, 0, 0.4607], ["Sn", "2b", 0.5, 0, 0.7823]], "relaxed_in": "r²SCAN", "starting_structure": "a calculated one from the Alexandria database"}, "values": {"sites": {"Ir": {"isomer_shift_mm_per_s": 1.7, "quadrupole_splitting_mm_per_s": -1.39, "Vzz_1e21_V_per_m2": -8.07, "asymmetry": 0.87, "Vzz_axis": "along a", "contact_hyperfine_field_T": null}}}, "ground_state": {"method": "r²SCAN", "program": "dft", "energy_above_hull_meV_per_atom": 87, "magnetic_order": "antiferromagnetic"}, "notes_on_the_results": {"notes": ["The parameters are for atoms at rest. Velocities are for the γ ray of 73 keV. The splitting has the sign of eQVzz, for the ground level's tabulated quadrupole moment Q of +751 mb (Stone, IAEA, INDC(NDS)-0833, 2021).", "At Ir the calculation gives a contact hyperfine field of size 44.6 T.", "By Löwdin's projections in the DFT code, Ir's d orbitals hold 7.95 electrons, and dxy + dx²−y² − (dxz + dyz)/2 − dz² is +0.01, with z along the axis of Vzz. These counts move charge from anions to cations, so they compare only between sites with like neighbours, and to about 0.03 electron. A positive imbalance makes Vzz more positive, but uneven p orbitals, which aren't counted, often outweigh it.", "The isomer shift is against Ir metal, from the density at the nucleus by a straight line that is fitted to the measured shifts of 7 sites. So few sites make the known error itself unsure, and five of them are complex ions, which we calculated in salts of our own choice.", "The remaining notes are on the crystal's structure and ground state.", "Another structure of this formula, one from OQMD in space group Pm-3, lies 51 meV per atom below the crystal."]}, "run_times": {"this_property": ["r²SCAN single point with electric field gradients (16 atoms, 700 k-points, spin-polarised): 2.8 min on 16 vCPUs (Intel Xeon).", "r²SCAN single point with electric field gradients on a coarser k-mesh as a check (16 atoms, 320 k-points, spin-polarised): 2.2 min on 16 vCPUs (Intel Xeon).", "r²SCAN single point (16 atoms, 336 k-points, spin-polarised): 2.8 min on 16 vCPUs (Intel Xeon).", "Together these used 2.1 vCPU-hours."]}}